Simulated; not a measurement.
{"formula": "Sr3PbH2", "space_group": "Cmcm", "property": "orbital make-up of the electronic states", "method": {"name": "r²SCAN+rVV10, with Löwdin's projections of the states", "program": "our DFT code", "known_error": "In our tests on 61 crystals, our DFT code and VASP agreed within 0.05 eV on a centre and 1 point on a share nine times in ten, but another choice of orbitals often changes a share by 10 to 60% of itself, and typically moves a centre by 0.1 eV, or by 0.3 for an early metal's d and 0.7 for a metal's p."}, "notes": ["Our DFT code projects the states on free atoms' orbitals, made orthogonal by Löwdin's method, and our own script averages over energy, so counts and shares are approximate.", "A shell's centre is the mean energy of the middle 80% of its filled states, over all its element's atoms, and its marks are the means around their 10% and 90% points. Its count includes its share of the bonds, so a formally empty shell has one too.", "Energies are from the valence-band top, and states are counted down to −12 eV, or −17 for Pb 6s and Pb 6p. A shell may have gaps between its marks, so its centre is a mean and needn't be a level. Weight in a distant band can pull a mark far out, and the centre too.", "The shares of the highest filled and the lowest empty state are means over any states that are degenerate with them. Those within 0.3 eV can differ, since a flatter band nearby can outweigh that state.", "The rest of the states lies in shells that aren't named, such as most elements' outer s, or in no orbital, as between the atoms. Most metals' empty p shells aren't projected on, so their neighbours' counts and shares take in part of that weight.", "The empty d shell of Sr is projected on for the shares, and not for the counts.", "The d shell of Sr is wide enough to take in part of the neighbours' states, so its weight in the filled states can be too high.", "These states are calculated without spin–orbit coupling, which would split Pb 6p, and could mix or swap the make-up of the band edges.", "The remaining notes are on the crystal's structure and ground state.", "The ground state's two gaps alone don't show whether spin–orbit coupling has inverted the bands.", "Without spin–orbit coupling, the gap in r²SCAN+rVV10 of a compound of Pb, Bi or Po can be far wider than the real one, as it is in PbTe and Bi₂Te₃.", "With spin–orbit coupling a gap in r²SCAN+rVV10 is usually too narrow, unless the bands are inverted, so it needn't be nearer the real one than the gap without."], "structure": {"cell": {"a": 9.504, "b": 12.29, "c": 5.551}, "sites": [["Sr", "4c", 0, 0.1097, 0.25], ["Sr", "8g", 0.2018, 0.3866, 0.25], ["Pb", "4c", 0, 0.6961, 0.25], ["H", "8e", 0.1524, 0, 0]], "relaxed_in": "r²SCAN+rVV10", "starting_structure": "a calculated one, made by putting other elements into a structure from the Materials Project or the Crystallography Open Database and relaxing it with the learned potential PET-OMat"}, "values": {"filled_shells": {"Pb 6s": {"electrons_per_atom": 1.8, "centre_eV": -7.58, "lower_mark_eV": -7.7, "upper_mark_eV": -7.2}, "Pb 6p": {"electrons_per_atom": 4.4, "centre_eV": -0.71, "lower_mark_eV": -1.4, "upper_mark_eV": -0.3}, "H 1s": {"electrons_per_atom": 1.6, "centre_eV": -3.79, "lower_mark_eV": -4.7, "upper_mark_eV": -2.7}}, "shares_within_0.3_eV_of_the_valence_band_top_percent": {"Pb 6p": 58, "Sr 4d": 37, "H 1s": 1, "the rest": 3}, "shares_within_0.3_eV_of_the_conduction_band_bottom_percent": {"Sr 4d": 82, "Pb 6p": 4, "H 1s": 1, "the rest": 13}, "shares_of_the_highest_filled_state_percent": {"Pb 6p": 59, "Sr 4d": 33, "H 1s": 5, "the rest": 3}, "shares_of_the_lowest_empty_state_percent": {"Sr 4d": 84, "the rest": 16}}, "ground_state": {"method": "r²SCAN+rVV10", "program": "our DFT code", "energy_above_hull_meV_per_atom": 0, "magnetic_order": "none"}, "run_times": {"this_property": ["Our DFT code, r²SCAN+rVV10 single point with density of states, 2 runs (12 atoms, 96 k-points, 640-point k-mesh for the density of states): 55 to 56 s each on 16 vCPUs (Intel Xeon).", "Of these, the runs added for the analysis of the shells (methods run: r²SCAN+rVV10) used 15 vCPU-minutes.", "Of these, the runs added for the analysis of the band edges (methods run: r²SCAN+rVV10) used 15 vCPU-minutes.", "A calculation may also rest on runs that weren't added for it."]}}